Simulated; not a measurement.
{"material": "amorphous SiO₂", "defect": "interstitial H", "method": "These results are calculated by density functional theory, in the hybrid HSE06 unless a key names another functional. The film is modelled by 6 periodic cells, with no surface, which were chosen from 12 for a low energy, a wide gap and few dangling bonds. First the learned potential PET-MAD-S 1.6 quenched them from the melt at about 80 K/ps, with springs to keep hot anions from pairing. r²SCAN then aged each by keeping whichever of over 100 local disturbances lowered it, and r²SCAN+rVV10 relaxed it to zero stress. Plain r²SCAN then relaxed its atoms once more. Each site is a random hollow of a cell. The film only relaxes about the defect, and isn't melted or annealed with it, so an impurity that was there during growth may be bonded otherwise. The search can move the defect by a bond or more, and to another place at each charge. Our plane-wave PAW DFT code relaxed each charge at fixed volume and spin, first in r²SCAN (500 eV) from distorted starts and from the neighbouring charges' structures, and then in HSE06 (450 eV) from the best of those, at the k-point (¼, ¼, ¼), with Γ too for the band edges. Spin–orbit coupling and zero-point motion are left out. Charged cells have Kumagai and Oba's correction, and vertical levels that of Gake et al., both in our own code, with the film's dielectric constants from perturbation theory in r²SCAN, at Γ in one to three of its cells.", "known_error": "In our tests, mostly on vacancies, H and main-group guests in oxides and nitrides, a site's thermodynamic level in HSE06 moved by 0.05 eV in VASP at the same structures (root mean square), by 0.2 in a cell four times as large, and by 0.2 with 60% more starts, which moved a mean of six sites by 0.1. Most hardly moved, and a few by 1 eV or more. Those starts moved HSE06's vertical levels by 0.4 eV, and formation energies in both HSE06 and r²SCAN by 0.2, apart from two sites in Si₃N₄. Where we compared them, HSE06's gaps of such cells lay from about 1.5 eV under measured ones (SiO₂ and AlN) to about 1 over (Nb₂O₅), so whether a level near an edge is in a real film's gap isn't settled.", "check_against_measurements": "In HSE06, eleven vertical levels in amorphous oxides were 0.9 eV from measured absorption, photoemission and detrapping energies (root mean square), which misses our bar of 0.6, though an absorption also has the attraction that these leave out. The error in a change was 1.2 eV, against 2.1 for predicting none. HSE06's thermodynamic levels in two silicate glasses failed against redox potentials in melts: under 80% of pairs were in order, and changes were worse than predicting none. A melt compensates each charge and these cells don't, and the errors follow the defect's charge, by about 1 eV for each unit.", "warnings": ["Some of these results are doubtful; see the notes after them."], "definitions": "A level is the Fermi level at which two relaxed charges are equal in energy, whatever barrier lies between them. A vertical level keeps the atoms of its first charge, and has no attraction between electron and hole. Each method's edges are its own highest filled and lowest empty levels of the same cell with nothing added. They can be tail states, and they and the film's own traps can lie on the miscoordinated atoms that a fast quench leaves. U is the level at which a charge gains an electron less that at which it loses one. It is given only at sites where every carrier is on or beside the defect, so its mean needn't be the difference of the mean levels. A carrier counts as spread if under about half of it lies in a sphere of 15 atoms' volume. So small a cell can't hold a shallow, hydrogen-like state. A state with no unpaired electron is spin-restricted. Each method has its own state of each charge, which is the lowest that it found, except that one with a spread carrier has to be 0.7 eV lower to count, and one with a carrier trapped elsewhere 0.5 eV. Charges that weren't tried can be lower, as the film itself can trap further carriers. A bond is any contact within 0.45 Å of the covalent radii's sum that no third atom bridges at over 80°. Formation energies have the Fermi level at the method's own valence edge, and exchange atoms with H₂ molecules. They leave out what the glass itself gained, where undoing the defect shows a gain. An atom's spin or share is that in its Voronoi cell.", "charges_tried": ["+1", "0", "−1"], "site": "10 of 12", "place_angstrom": [5.14, 4.78, 11.65], "the_host_cells_atoms_by_number_of_bonds_in_r2scan": {"O": {"2": 72}, "Si": {"4": 36}}, "structure_before_relaxing_made_from_the_r2scan_host": {"lattice_angstrom": [[11.41, 0.223, 0.147], [0.223, 12.046, -0.093], [0.147, -0.094, 12.041]], "positions_angstrom": {"O1": [6.45, 6.72, 9.76], "O2": [2.23, 5.91, 9.3], "O3": [4.02, 2.93, 5.45], "O4": [10.4, 8.56, 7.47], "O5": [5.74, 7.65, 3.22], "O6": [7.11, 5.96, 4.76], "O7": [0.32, 7.21, 5.34], "O8": [8.82, 6.35, 10.98], "O9": [1.37, 2.46, 5.57], "O10": [2.19, 7.84, 0.59], "O11": [10.82, 7.59, 9.81], "O12": [8.54, 3.82, 3.38], "O13": [9.56, 9.75, 0.67], "O14": [0.62, 6.13, 2.06], "O15": [2.11, 3.49, 10.1], "O16": [2.99, 0.72, 0.73], "O17": [9.32, 1.79, 11.4], "O18": [7.53, 3.39, 10.34], "O19": [2.1, 5.39, -0.1], "O20": [8.38, 8.29, 9.2], "O21": [4.98, 0.57, 4.84], "O22": [0.73, 9.84, 1.33], "O23": [10.17, 10.09, 9.67], "O24": [11.16, 5.97, 7.54], "O25": [3.62, 11.52, 2.97], "O26": [10.0, 3.88, 6.52], "O27": [7.49, 8.54, 4.92], "O28": [10.43, 8.42, 2.69], "O29": [8.2, 3.86, 0.78], "O30": [3.13, 5.92, 2.19], "O31": [2.86, -0.24, 10.22], "O32": [2.95, 11.1, 7.57], "O33": [11.42, 5.29, 10.76], "O34": [10.65, 7.32, 0.34], "O35": [8.27, 2.16, 5.46], "O36": [7.47, 8.48, 11.68], "O37": [3.11, 10.21, 0.08], "O38": [9.35, 5.94, 2.15], "O39": [6.85, 1.59, 12.06], "O40": [8.44, 2.44, 8.03], "O41": [0.8, 11.22, 8.96], "O42": [5.89, 10.27, 3.75], "O43": [2.76, 7.3, 4.4], "O44": [5.35, 11.64, 11.32], "O45": [9.19, 6.81, 5.99], "O46": [11.1, 11.71, 11.49], "O47": [2.26, 4.69, 4.49], "O48": [6.73, 4.58, 8.16], "O49": [2.59, 4.38, 7.09], "O50": [1.54, 11.88, 5.49], "O51": [7.61, 9.15, 2.22], "O52": [5.39, 0.44, 1.81], "O53": [3.8, 2.08, 2.99], "O54": [6.28, 2.6, 3.87], "O55": [11.81, 1.99, 10.95], "O56": [10.29, 11.2, 2.79], "O57": [11.46, 3.49, 8.66], "O58": [3.84, 10.42, 5.31], "O59": [6.74, 5.4, 2.25], "O60": [1.11, 9.35, 10.81], "O61": [11.14, 1.33, 4.03], "O62": [2.44, 7.03, 6.97], "O63": [10.72, 1.42, 1.46], "O64": [1.68, 9.3, 5.96], "O65": [4.7, 5.42, 4.09], "O66": [1.8, 1.4, 8.53], "O67": [9.22, 4.8, 8.84], "O68": [4.54, 5.96, 8.07], "O69": [8.6, 1.27, 3.06], "O70": [7.46, 11.13, 0.4], "O71": [6.77, 7.05, 7.12], "O72": [10.57, 1.37, 6.57], "Si73": [7.89, 2.45, 3.93], "Si74": [8.23, 4.77, 2.11], "Si75": [3.82, 0.72, 2.11], "Si76": [6.12, 0.23, 0.39], "Si77": [1.97, 6.35, 1.17], "Si78": [8.0, 2.65, 11.69], "Si79": [2.95, 5.78, 7.85], "Si80": [3.76, 11.54, 11.54], "Si81": [0.41, 1.15, 5.37], "Si82": [2.25, 11.88, 8.77], "Si83": [7.95, 3.77, 8.85], "Si84": [1.83, 7.72, 5.65], "Si85": [2.46, 10.69, 6.08], "Si86": [10.61, 7.2, 6.61], "Si87": [1.05, 2.46, 9.49], "Si88": [10.56, 6.99, 1.92], "Si89": [4.66, 11.19, 4.19], "Si90": [10.52, 4.55, 7.9], "Si91": [2.54, 3.59, 5.66], "Si92": [7.95, 9.63, 0.71], "Si93": [9.93, 8.66, 9.0], "Si94": [10.43, 6.55, 10.97], "Si95": [10.15, 0.79, 2.86], "Si96": [11.5, 10.68, 10.33], "Si97": [10.6, 9.87, 1.92], "Si98": [6.05, 6.09, 3.54], "Si99": [10.74, 1.23, 11.89], "Si100": [1.75, 9.32, 0.18], "Si101": [3.17, 5.84, 3.8], "Si102": [6.7, 8.92, 3.54], "Si103": [7.73, 7.46, 10.43], "Si104": [1.66, 4.98, 10.49], "Si105": [4.8, 2.09, 4.31], "Si106": [9.32, 2.41, 6.65], "Si107": [7.63, 7.13, 5.74], "Si108": [6.13, 6.09, 8.27], "H109": [5.14, 4.78, 11.65]}}, "gap_in_hse06_ev": 7.47, "gap_in_r2scan_ev": 6.37, "levels": [{"charges": "+1/0", "above_valence_edge_in_hse06_ev": 5.14, "below_conduction_edge_in_hse06_ev": 2.33, "above_valence_edge_in_r2scan_ev": 4.21}, {"charges": "0/−1", "above_valence_edge_in_hse06_ev": 3.84, "below_conduction_edge_in_hse06_ev": 3.63, "above_valence_edge_in_r2scan_ev": 2.9}, {"charges": "+1/−1", "above_valence_edge_in_hse06_ev": 4.49, "below_conduction_edge_in_hse06_ev": 2.98, "above_valence_edge_in_r2scan_ev": 3.55}], "vertical_levels": [{"from_charge": "0", "to_charge": "+1", "above_valence_edge_in_hse06_ev": -1.47, "below_conduction_edge_in_hse06_ev": 8.94, "notes_on_hse06": ["Here it lies within the valence band."]}, {"from_charge": "−1", "to_charge": "0", "above_valence_edge_in_hse06_ev": 1.28, "below_conduction_edge_in_hse06_ev": 6.19}], "u_by_charge_in_hse06_ev": {"0": -1.3}, "states_in_hse06": [{"charge": "+1", "unpaired_electrons": 0, "carriers": "on or beside the defect", "lowest_of_the_charges_tried_at_fermi_levels": "below 4.49 eV", "formation_energy_in_hse06_ev": -2.88, "formation_energy_in_r2scan_ev": -1.94, "correction_included_in_hse06_ev": 0.44, "bonds_of_the_added_H": "O at 1.02 Å", "other_minima": [{"uncorrected_energy_over_this_in_hse06_ev": 0.29, "unpaired_electrons": 0}], "unpaired_electrons_tried_in_either_method": [0], "starts": {"HSE06": 2, "r²SCAN": 25}, "largest_force_ev_per_angstrom": 0.041, "relaxed_positions_of_atoms_that_moved_over_0.15_angstrom": {"O11": [10.86, 7.75, 9.94], "O37": [2.99, 10.22, -0.06], "O60": [0.97, 9.24, 10.79], "H109": [0.52, 8.39, 10.46]}}, {"charge": "0", "unpaired_electrons": 1, "carriers": "on or beside the defect", "formation_energy_in_hse06_ev": 2.26, "formation_energy_in_r2scan_ev": 2.27, "bonds_of_the_added_H": "none", "atoms_with_most_spin": [{"atom": "H109", "spin": 0.98}], "unpaired_electrons_tried_in_either_method": [1], "starts": {"HSE06": 1, "r²SCAN": 34}, "largest_force_ev_per_angstrom": 0.002, "relaxed_positions_of_atoms_that_moved_over_0.15_angstrom": {"H109": [6.83, 11.25, 7.79]}}, {"charge": "−1", "unpaired_electrons": 0, "lowest_of_the_charges_tried_at_fermi_levels": "above 4.49 eV", "formation_energy_in_hse06_ev": 6.1, "formation_energy_in_r2scan_ev": 5.16, "correction_included_in_hse06_ev": 0.4, "bonds_of_the_added_H": "Si at 1.48 Å", "other_minima": [{"uncorrected_energy_over_this_in_hse06_ev": 0.3, "unpaired_electrons": 0}], "unpaired_electrons_tried_in_either_method": [0], "starts": {"HSE06": 2, "r²SCAN": 22}, "largest_force_ev_per_angstrom": 0.021, "relaxed_positions_of_atoms_that_moved_over_0.15_angstrom": {"O1": [6.44, 6.88, 9.76], "O2": [2.29, 5.72, 9.3], "O4": [10.36, 8.73, 7.51], "O7": [0.31, 7.37, 5.37], "O15": [1.89, 3.31, 10.2], "O17": [9.33, 1.66, 11.64], "O20": [8.39, 8.5, 9.27], "O23": [10.26, 10.25, 9.74], "O24": [11.03, 6.13, 7.47], "O25": [3.51, 11.61, 2.88], "O27": [7.29, 8.64, 4.94], "O32": [3.16, 11.19, 7.5], "O41": [1.0, 11.09, 8.83], "O42": [5.73, 10.26, 3.54], "O45": [9.15, 7.08, 5.91], "O46": [11.57, 11.87, 11.47], "O48": [6.82, 4.67, 8.28], "O55": [11.25, 1.87, 10.2], "O56": [10.3, 11.01, 3.03], "O57": [11.71, 3.72, 8.32], "O58": [3.77, 10.41, 5.16], "O63": [10.58, 1.08, 1.55], "O64": [1.79, 9.28, 6.13], "O66": [1.86, 1.42, 8.37], "O69": [8.54, 1.08, 3.21], "Si82": [2.36, 11.93, 8.68], "Si86": [10.55, 7.4, 6.59], "Si87": [0.92, 2.43, 9.23], "Si89": [4.56, 11.2, 4.05], "Si93": [9.96, 8.83, 9.06], "Si95": [10.1, 0.61, 2.95], "Si96": [11.67, 10.79, 10.32], "Si99": [10.94, 1.41, 11.9], "H109": [0.46, 2.25, 12.2]}}], "notes_on_the_results": {"warnings": ["HSE06 often shares a hole between two O in silica, as at five of our six sites of Al there, where spin resonance finds it on one."]}}